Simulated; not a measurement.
{"formula": "Ag2Mn3V3O12", "space_group": "C2/c", "property": "electronic permittivity and Born charges", "method": {"name": "HSE06 perturbation theory, with the ions held, on the structure from r²SCAN+U (U = 1.7 eV on Mn and 1 eV on V), in its magnetic order and averaged over that order's domains", "program": "dft", "known_error": "In our tests of HSE06 on 15 magnetic insulators, beside four in which it gave no value or didn't finish, the electronic permittivity was typically 6% from the measured one, and no crystal's mean error was much over 10%, except in two compounds of Eu, whose values were 20 and 51% too high."}, "notes": ["The indices and the reflectance, at normal incidence, hold well below the gap and above the vibrations, and the polarisability is by Clausius and Mossotti's relation. A single permittivity is a mean over directions, and the single index and the reflectance follow from the mean electronic permittivity. The principal indices are listed lowest first, and the birefringence is their spread.", "Tensors have x along a and y in the plane of a and b, and a Born tensor is that of the atom at its site's listed position, with a row for each direction of the field. An element's sites are numbered in the structure's order.", "The structure's stability wasn't tested in HSE06.", "The remaining notes are on the crystal's structure and ground state.", "In our tests on oxides of divalent Mn or Ni, the gap in r²SCAN with a U was mostly too narrow, by up to 1.8 eV.", "r²SCAN+U can choose the wrong magnetic order, or give one to a crystal that really has none."], "caution": "Some of these results are doubtful; see the notes after them.", "values": {"electronic_permittivity": 5.05, "refractive_index": 2.25, "principal_refractive_indices": [2.179, 2.236, 2.326], "birefringence": 0.146, "reflectance_below_the_gap": 0.148, "electronic_polarisability_Å3_per_formula_unit": 33.9, "electronic_permittivity_tensor": [[5.15, 0, 0.2], [0, 4.75, 0], [0.2, 0, 5.25]], "born_charges_e": [{"site": "Ag1", "mean": 1.39, "tensor": [[1.28, 0.02, -0.08], [0.16, 1.39, 0.01], [0.06, -0.08, 1.49]]}, {"site": "Ag2", "mean": 1.42, "tensor": [[1.81, 0, 0.2], [0, 1.02, 0], [0.1, 0, 1.44]]}, {"site": "Mn1", "mean": 2.72, "tensor": [[3.15, 0, -0.02], [0, 2.26, 0], [0.15, 0, 2.75]]}, {"site": "Mn2", "mean": 3.24, "tensor": [[3.24, 0.54, 0.15], [-0.32, 2.86, -0.16], [0.12, -0.06, 3.61]]}, {"site": "V1", "mean": 4.14, "tensor": [[4.4, 0, 0.88], [0, 3.66, 0], [0.11, 0, 4.35]]}, {"site": "V2", "mean": 4.47, "tensor": [[4.28, -0.32, -0.14], [-0.36, 4.5, -0.24], [0.17, -0.27, 4.62]]}, {"site": "O1", "mean": -2.07, "tensor": [[-1.68, -0.56, -0.58], [-0.06, -1.48, -0.91], [0.04, -1.02, -3.06]]}, {"site": "O2", "mean": -1.88, "tensor": [[-2.96, 1.0, -0.3], [0.54, -1.58, -0.12], [-0.79, 0.18, -1.09]]}, {"site": "O3", "mean": -1.92, "tensor": [[-3.58, -0.12, -0.63], [-0.12, -1.09, -0.12], [-0.75, -0.03, -1.1]]}, {"site": "O4", "mean": -2.2, "tensor": [[-1.8, -1.09, -0.15], [-1.12, -3.66, -0.26], [-0.11, -0.37, -1.15]]}, {"site": "O5", "mean": -2.27, "tensor": [[-1.39, -0.16, 0.27], [0.05, -1.73, -1.31], [0.03, -1.17, -3.69]]}, {"site": "O6", "mean": -2.2, "tensor": [[-1.44, -0.78, 0.88], [-0.55, -2.0, 1.55], [1.07, 1.34, -3.15]]}]}, "structure": {"cell": {"a": 11.863, "b": 13.162, "c": 6.831, "beta": 111.93}, "sites": [["Ag", "4a", 0, 0, 0], ["Ag", "4e", 0, 0.4967, 0.25], ["Mn", "4e", 0, 0.7703, 0.25], ["Mn", "8f", 0.209, 0.3394, 0.6197], ["V", "4e", 0, 0.2066, 0.25], ["V", "8f", 0.2279, 0.3883, 0.1209], ["O", "8f", 0.0411, 0.2781, 0.4817], ["O", "8f", 0.1146, 0.1271, 0.2525], ["O", "8f", 0.1216, 0.099, 0.8233], ["O", "8f", 0.1575, 0.4951, 0.6019], ["O", "8f", 0.1613, 0.3262, 0.8806], ["O", "8f", 0.2154, 0.3183, 0.3272]], "relaxed_in": "r²SCAN+U (U = 1.7 eV on Mn and 1 eV on V)", "starting_structure": "a calculated one from the Materials Project"}, "ground_state": {"method": "r²SCAN+U", "program": "dft", "energy_above_hull_meV_per_atom": 2, "magnetic_order": "ferromagnetic"}, "notes_on_the_results": {"notes": ["Where the gap without exact exchange is narrow or closed, as it is here, HSE06's electronic permittivity can be far off.", "The remaining notes are on the crystal's structure and ground state.", "A distortion to a lower symmetry shifts atoms by up to 0.08 Å, which is averaged out in the structure that is given."]}, "run_times": {"this_property": ["HSE06 single point (40 atoms, 18 k-points, spin-polarised): 21 min on 16 vCPUs (Intel Xeon).", "HSE06 DFPT permittivity and Born charges with their ground state (40 atoms, 18 k-points, further k-points of its own for the field's response, spin-polarised): 41 min on 32 vCPUs (Intel Xeon).", "Together these used 27 vCPU-hours."]}}